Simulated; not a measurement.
{"series": "Lone atoms going under Cu(100)", "what_changes": "the guest", "about": "These values are gathered from the members' own records, and the series may have further members that aren't given here. A pair of members is compared in the methods that have both. The methods disagree on it if two put it in opposite orders, each by more than any stated margin, and it's otherwise too close to tell if one is within that margin. Signs are counted likewise. A percentage is null where the mean size is within the margin. Agreement between methods doesn't show that they're right.", "quantities": [{"quantity": "the shallow state's energy over that on the face, in eV", "methods_and_checks": ["Plane-wave PAW DFT in VASP 6.6.1, with its usual datasets at 450 eV. rev-vdW-DF2 made the structures, from the proposals of the learned potential PET-MAD. RPBE, BEEF-vdW and r²SCAN+rVV10 are single points on those, with all lengths scaled to each one's own lattice. The face is an ideal one, in a small cell with no other defect, and energies are electronic unless they say otherwise. The shallow zone is the first 2 to 3 Å under the face, and the deep one the next as many. The values are for one atom going under, while any others stay on the face. Our check against measurements, mostly quoted ones, had only lone atoms in pure metals, with no halogen and only two on a lattice site. It added the interstitials' zero-point energies. For the deepest H's energy against the enthalpy of solution in the bulk, in 14 cases (H), rev-vdW-DF2 was off by a mean 0.11 eV (24% of their mean size), and by 21% in the changes between them, which met our mark. The first figure is 42% in RPBE, 52% in BEEF-vdW and 23% in r²SCAN+rVV10. For the face's state against the deepest, beside the enthalpy of segregation, in 15 cases (C, S, Si and H), rev-vdW-DF2 was off by a mean 0.29 eV (23% of their mean size), and by 56% in the changes between them, which missed our mark. The first figure is 25% in RPBE, 25% in BEEF-vdW and 30% in r²SCAN+rVV10. Those on a lattice site were off by 0.70 eV (50%) and 0.75 eV (79%), against measurements that we had marked beforehand as weak. For the barriers against measured ones, most of which are of diffusion in the bulk and were set beside the inner hop's, in 15 cases (C, H, N and O), rev-vdW-DF2 was off by a mean 0.24 eV (18% of their mean size), and by 34% in the changes between them, which missed our mark. The first figure is 17% in RPBE, 19% in BEEF-vdW and 19% in r²SCAN+rVV10."], "members": [{"member": "H", "rev-vdW-DF2": 0.7, "RPBE": 0.65, "BEEF-vdW": 0.64, "r²SCAN+rVV10": 0.82}, {"member": "B", "note": "The shallow state has one of the film's atoms 1.3 Å off its site, so its energy includes that rearrangement. The shallow state isn't the lowest that was found. A structure with one of the film's atoms moved by over 1.5 Å lies 0.05 eV lower, in rev-vdW-DF2 on the structures' mesh, and such structures weren't sought for themselves. The top before the deep state has a whole plane of the film shifted sideways by 0.3 Å, so its energy may depend on the slab's size.", "rev-vdW-DF2": 0.36, "RPBE": 0.36, "BEEF-vdW": 0.28, "r²SCAN+rVV10": 0.49}, {"member": "N", "rev-vdW-DF2": 1.72, "RPBE": 1.72, "BEEF-vdW": 1.6, "r²SCAN+rVV10": 1.96}, {"member": "O", "rev-vdW-DF2": 2.33, "RPBE": 2.33, "BEEF-vdW": 2.15, "r²SCAN+rVV10": 2.61}], "agreement": {"margin": 0.05, "all methods": {"on_each_member's_sign": {"agree": 4, "disagree": 0}, "on_each_pair's_order": {"agree": 6, "disagree": 0}}, "RPBE against rev-vdW-DF2": {"on_each_member's_sign": {"agree": 4, "disagree": 0}, "on_each_pair's_order": {"agree": 6, "disagree": 0}, "mean_difference": -0.0125, "mean_absolute_difference_as_percent_of_the_mean_size": 1.0, "mean_absolute_difference_in_changes_between_members_as_percent_of_their_mean_size": 2.2}, "BEEF-vdW against rev-vdW-DF2": {"on_each_member's_sign": {"agree": 4, "disagree": 0}, "on_each_pair's_order": {"agree": 6, "disagree": 0}, "mean_difference": -0.11, "mean_absolute_difference_as_percent_of_the_mean_size": 8.6, "mean_absolute_difference_in_changes_between_members_as_percent_of_their_mean_size": 5.8}, "r²SCAN+rVV10 against rev-vdW-DF2": {"on_each_member's_sign": {"agree": 4, "disagree": 0}, "on_each_pair's_order": {"agree": 6, "disagree": 0}, "mean_difference": 0.192, "mean_absolute_difference_as_percent_of_the_mean_size": 15.1, "mean_absolute_difference_in_changes_between_members_as_percent_of_their_mean_size": 8.5}}}, {"quantity": "the deep state's energy over that on the face, in eV", "methods_and_checks": ["Plane-wave PAW DFT in VASP 6.6.1, with its usual datasets at 450 eV. rev-vdW-DF2 made the structures, from the proposals of the learned potential PET-MAD. RPBE, BEEF-vdW and r²SCAN+rVV10 are single points on those, with all lengths scaled to each one's own lattice. The face is an ideal one, in a small cell with no other defect, and energies are electronic unless they say otherwise. The shallow zone is the first 2 to 3 Å under the face, and the deep one the next as many. The values are for one atom going under, while any others stay on the face. Our check against measurements, mostly quoted ones, had only lone atoms in pure metals, with no halogen and only two on a lattice site. It added the interstitials' zero-point energies. For the deepest H's energy against the enthalpy of solution in the bulk, in 14 cases (H), rev-vdW-DF2 was off by a mean 0.11 eV (24% of their mean size), and by 21% in the changes between them, which met our mark. The first figure is 42% in RPBE, 52% in BEEF-vdW and 23% in r²SCAN+rVV10. For the face's state against the deepest, beside the enthalpy of segregation, in 15 cases (C, S, Si and H), rev-vdW-DF2 was off by a mean 0.29 eV (23% of their mean size), and by 56% in the changes between them, which missed our mark. The first figure is 25% in RPBE, 25% in BEEF-vdW and 30% in r²SCAN+rVV10. Those on a lattice site were off by 0.70 eV (50%) and 0.75 eV (79%), against measurements that we had marked beforehand as weak. For the barriers against measured ones, most of which are of diffusion in the bulk and were set beside the inner hop's, in 15 cases (C, H, N and O), rev-vdW-DF2 was off by a mean 0.24 eV (18% of their mean size), and by 34% in the changes between them, which missed our mark. The first figure is 17% in RPBE, 19% in BEEF-vdW and 19% in r²SCAN+rVV10."], "members": [{"member": "H", "rev-vdW-DF2": 0.54, "RPBE": 0.49, "BEEF-vdW": 0.48, "r²SCAN+rVV10": 0.65}, {"member": "B", "note": "The shallow state has one of the film's atoms 1.3 Å off its site, so its energy includes that rearrangement. The shallow state isn't the lowest that was found. A structure with one of the film's atoms moved by over 1.5 Å lies 0.05 eV lower, in rev-vdW-DF2 on the structures' mesh, and such structures weren't sought for themselves. The top before the deep state has a whole plane of the film shifted sideways by 0.3 Å, so its energy may depend on the slab's size.", "rev-vdW-DF2": 0.6, "RPBE": 0.5, "BEEF-vdW": 0.42, "r²SCAN+rVV10": 0.8}, {"member": "N", "rev-vdW-DF2": 1.33, "RPBE": 1.3, "BEEF-vdW": 1.19, "r²SCAN+rVV10": 1.54}, {"member": "O", "rev-vdW-DF2": 2.04, "RPBE": 2.02, "BEEF-vdW": 1.87, "r²SCAN+rVV10": 2.29}, {"member": "F", "note": "The state on the face has an imaginary mode, of 115i cm⁻¹, so a lower structure may lie near. The top before the deep state may be too high, as another route couldn't be settled in DFT. Its highest saddle lay under one of the two states.", "rev-vdW-DF2": 3.09, "RPBE": 3.05, "BEEF-vdW": 2.88, "r²SCAN+rVV10": 3.32}, {"member": "Si", "note": "The deep state isn't the lowest that was found. A structure with one of the film's atoms moved by over 1.5 Å lies 2.17 eV lower, in rev-vdW-DF2 on the structures' mesh, and such structures weren't sought for themselves. The top before the deep state has a whole plane of the film shifted sideways by 0.3 Å, so its energy may depend on the slab's size.", "rev-vdW-DF2": 2.46, "RPBE": 2.09, "BEEF-vdW": 2.03, "r²SCAN+rVV10": 2.83}, {"member": "P", "rev-vdW-DF2": 3.01, "RPBE": 2.75, "BEEF-vdW": 2.67, "r²SCAN+rVV10": 3.47}, {"member": "S", "rev-vdW-DF2": 4.13, "RPBE": 3.92, "BEEF-vdW": 3.83, "r²SCAN+rVV10": 4.67}, {"member": "Cl", "note": "The deep state isn't the lowest that was found. A structure with one of the film's atoms moved by over 1.5 Å lies 1.82 eV lower, in rev-vdW-DF2 on the structures' mesh, and such structures weren't sought for themselves. The top before the deep state may be too high, as another route couldn't be settled in DFT. Its proposed saddle didn't converge.", "rev-vdW-DF2": 5.63, "RPBE": 5.43, "BEEF-vdW": 5.32, "r²SCAN+rVV10": 6.3}], "agreement": {"margin": 0.05, "all methods": {"on_each_member's_sign": {"agree": 9, "disagree": 0}, "on_each_pair's_order": {"agree": 34, "disagree": 2}}, "RPBE against rev-vdW-DF2": {"on_each_member's_sign": {"agree": 9, "disagree": 0}, "on_each_pair's_order": {"agree": 35, "disagree": 0, "too_close_to_tell": 1}, "mean_difference": -0.142, "mean_absolute_difference_as_percent_of_the_mean_size": 5.6, "mean_absolute_difference_in_changes_between_members_as_percent_of_their_mean_size": 7.3}, "BEEF-vdW against rev-vdW-DF2": {"on_each_member's_sign": {"agree": 9, "disagree": 0}, "on_each_pair's_order": {"agree": 35, "disagree": 1}, "mean_difference": -0.238, "mean_absolute_difference_as_percent_of_the_mean_size": 9.4, "mean_absolute_difference_in_changes_between_members_as_percent_of_their_mean_size": 7.0}, "r²SCAN+rVV10 against rev-vdW-DF2": {"on_each_member's_sign": {"agree": 9, "disagree": 0}, "on_each_pair's_order": {"agree": 35, "disagree": 1}, "mean_difference": 0.338, "mean_absolute_difference_as_percent_of_the_mean_size": 13.3, "mean_absolute_difference_in_changes_between_members_as_percent_of_their_mean_size": 11.0}}}, {"quantity": "the barrier from the face to the shallow state, in eV", "methods_and_checks": ["Plane-wave PAW DFT in VASP 6.6.1, with its usual datasets at 450 eV. rev-vdW-DF2 made the structures, from the proposals of the learned potential PET-MAD. RPBE, BEEF-vdW and r²SCAN+rVV10 are single points on those, with all lengths scaled to each one's own lattice. The face is an ideal one, in a small cell with no other defect, and energies are electronic unless they say otherwise. The shallow zone is the first 2 to 3 Å under the face, and the deep one the next as many. The values are for one atom going under, while any others stay on the face. Our check against measurements, mostly quoted ones, had only lone atoms in pure metals, with no halogen and only two on a lattice site. It added the interstitials' zero-point energies. For the deepest H's energy against the enthalpy of solution in the bulk, in 14 cases (H), rev-vdW-DF2 was off by a mean 0.11 eV (24% of their mean size), and by 21% in the changes between them, which met our mark. The first figure is 42% in RPBE, 52% in BEEF-vdW and 23% in r²SCAN+rVV10. For the face's state against the deepest, beside the enthalpy of segregation, in 15 cases (C, S, Si and H), rev-vdW-DF2 was off by a mean 0.29 eV (23% of their mean size), and by 56% in the changes between them, which missed our mark. The first figure is 25% in RPBE, 25% in BEEF-vdW and 30% in r²SCAN+rVV10. Those on a lattice site were off by 0.70 eV (50%) and 0.75 eV (79%), against measurements that we had marked beforehand as weak. For the barriers against measured ones, most of which are of diffusion in the bulk and were set beside the inner hop's, in 15 cases (C, H, N and O), rev-vdW-DF2 was off by a mean 0.24 eV (18% of their mean size), and by 34% in the changes between them, which missed our mark. The first figure is 17% in RPBE, 19% in BEEF-vdW and 19% in r²SCAN+rVV10."], "members": [{"member": "H", "rev-vdW-DF2": 1.0, "RPBE": 0.95, "BEEF-vdW": 0.93, "r²SCAN+rVV10": 1.15}, {"member": "B", "note": "The shallow state has one of the film's atoms 1.3 Å off its site, so its energy includes that rearrangement. The shallow state isn't the lowest that was found. A structure with one of the film's atoms moved by over 1.5 Å lies 0.05 eV lower, in rev-vdW-DF2 on the structures' mesh, and such structures weren't sought for themselves. The top before the deep state has a whole plane of the film shifted sideways by 0.3 Å, so its energy may depend on the slab's size.", "rev-vdW-DF2": 0.52, "RPBE": 0.5, "BEEF-vdW": 0.45, "r²SCAN+rVV10": 0.65}, {"member": "N", "rev-vdW-DF2": 1.82, "RPBE": 1.81, "BEEF-vdW": 1.68, "r²SCAN+rVV10": 2.05}, {"member": "O", "rev-vdW-DF2": 2.35, "RPBE": 2.36, "BEEF-vdW": 2.18, "r²SCAN+rVV10": 2.64}], "agreement": {"margin": 0.05, "all methods": {"on_each_member's_sign": {"agree": 4, "disagree": 0}, "on_each_pair's_order": {"agree": 6, "disagree": 0}}, "RPBE against rev-vdW-DF2": {"on_each_member's_sign": {"agree": 4, "disagree": 0}, "on_each_pair's_order": {"agree": 6, "disagree": 0}, "mean_difference": -0.0175, "mean_absolute_difference_as_percent_of_the_mean_size": 1.6, "mean_absolute_difference_in_changes_between_members_as_percent_of_their_mean_size": 3.0}, "BEEF-vdW against rev-vdW-DF2": {"on_each_member's_sign": {"agree": 4, "disagree": 0}, "on_each_pair's_order": {"agree": 6, "disagree": 0}, "mean_difference": -0.113, "mean_absolute_difference_as_percent_of_the_mean_size": 7.9, "mean_absolute_difference_in_changes_between_members_as_percent_of_their_mean_size": 5.9}, "r²SCAN+rVV10 against rev-vdW-DF2": {"on_each_member's_sign": {"agree": 4, "disagree": 0}, "on_each_pair's_order": {"agree": 6, "disagree": 0}, "mean_difference": 0.2, "mean_absolute_difference_as_percent_of_the_mean_size": 14.1, "mean_absolute_difference_in_changes_between_members_as_percent_of_their_mean_size": 8.9}}}, {"quantity": "the barrier from the shallow state to the deep state, in eV", "methods_and_checks": ["Plane-wave PAW DFT in VASP 6.6.1, with its usual datasets at 450 eV. rev-vdW-DF2 made the structures, from the proposals of the learned potential PET-MAD. RPBE, BEEF-vdW and r²SCAN+rVV10 are single points on those, with all lengths scaled to each one's own lattice. The face is an ideal one, in a small cell with no other defect, and energies are electronic unless they say otherwise. The shallow zone is the first 2 to 3 Å under the face, and the deep one the next as many. The values are for one atom going under, while any others stay on the face. Our check against measurements, mostly quoted ones, had only lone atoms in pure metals, with no halogen and only two on a lattice site. It added the interstitials' zero-point energies. For the deepest H's energy against the enthalpy of solution in the bulk, in 14 cases (H), rev-vdW-DF2 was off by a mean 0.11 eV (24% of their mean size), and by 21% in the changes between them, which met our mark. The first figure is 42% in RPBE, 52% in BEEF-vdW and 23% in r²SCAN+rVV10. For the face's state against the deepest, beside the enthalpy of segregation, in 15 cases (C, S, Si and H), rev-vdW-DF2 was off by a mean 0.29 eV (23% of their mean size), and by 56% in the changes between them, which missed our mark. The first figure is 25% in RPBE, 25% in BEEF-vdW and 30% in r²SCAN+rVV10. Those on a lattice site were off by 0.70 eV (50%) and 0.75 eV (79%), against measurements that we had marked beforehand as weak. For the barriers against measured ones, most of which are of diffusion in the bulk and were set beside the inner hop's, in 15 cases (C, H, N and O), rev-vdW-DF2 was off by a mean 0.24 eV (18% of their mean size), and by 34% in the changes between them, which missed our mark. The first figure is 17% in RPBE, 19% in BEEF-vdW and 19% in r²SCAN+rVV10."], "members": [{"member": "H", "rev-vdW-DF2": 0.23, "RPBE": 0.22, "BEEF-vdW": 0.2, "r²SCAN+rVV10": 0.27}, {"member": "B", "note": "The shallow state has one of the film's atoms 1.3 Å off its site, so its energy includes that rearrangement. The shallow state isn't the lowest that was found. A structure with one of the film's atoms moved by over 1.5 Å lies 0.05 eV lower, in rev-vdW-DF2 on the structures' mesh, and such structures weren't sought for themselves. The top before the deep state has a whole plane of the film shifted sideways by 0.3 Å, so its energy may depend on the slab's size.", "rev-vdW-DF2": 0.84, "RPBE": 0.77, "BEEF-vdW": 0.74, "r²SCAN+rVV10": 0.98}, {"member": "N", "rev-vdW-DF2": 0.53, "RPBE": 0.48, "BEEF-vdW": 0.46, "r²SCAN+rVV10": 0.58}, {"member": "O", "rev-vdW-DF2": 0.29, "RPBE": 0.24, "BEEF-vdW": 0.25, "r²SCAN+rVV10": 0.34}], "agreement": {"margin": 0.05, "all methods": {"on_each_member's_sign": {"agree": 4, "disagree": 0}, "on_each_pair's_order": {"agree": 5, "disagree": 0, "too_close_to_tell": 1}}, "RPBE against rev-vdW-DF2": {"on_each_member's_sign": {"agree": 4, "disagree": 0}, "on_each_pair's_order": {"agree": 5, "disagree": 0, "too_close_to_tell": 1}, "mean_difference": -0.045, "mean_absolute_difference_as_percent_of_the_mean_size": 9.5, "mean_absolute_difference_in_changes_between_members_as_percent_of_their_mean_size": 8.7}, "BEEF-vdW against rev-vdW-DF2": {"on_each_member's_sign": {"agree": 4, "disagree": 0}, "on_each_pair's_order": {"agree": 5, "disagree": 0, "too_close_to_tell": 1}, "mean_difference": -0.06, "mean_absolute_difference_as_percent_of_the_mean_size": 12.7, "mean_absolute_difference_in_changes_between_members_as_percent_of_their_mean_size": 11.6}, "r²SCAN+rVV10 against rev-vdW-DF2": {"on_each_member's_sign": {"agree": 4, "disagree": 0}, "on_each_pair's_order": {"agree": 6, "disagree": 0}, "mean_difference": 0.07, "mean_absolute_difference_as_percent_of_the_mean_size": 14.8, "mean_absolute_difference_in_changes_between_members_as_percent_of_their_mean_size": 14.5}}}, {"quantity": "the barrier from the face to the deep state, in eV", "methods_and_checks": ["Plane-wave PAW DFT in VASP 6.6.1, with its usual datasets at 450 eV. rev-vdW-DF2 made the structures, from the proposals of the learned potential PET-MAD. RPBE, BEEF-vdW and r²SCAN+rVV10 are single points on those, with all lengths scaled to each one's own lattice. The face is an ideal one, in a small cell with no other defect, and energies are electronic unless they say otherwise. The shallow zone is the first 2 to 3 Å under the face, and the deep one the next as many. The values are for one atom going under, while any others stay on the face. Our check against measurements, mostly quoted ones, had only lone atoms in pure metals, with no halogen and only two on a lattice site. It added the interstitials' zero-point energies. For the deepest H's energy against the enthalpy of solution in the bulk, in 14 cases (H), rev-vdW-DF2 was off by a mean 0.11 eV (24% of their mean size), and by 21% in the changes between them, which met our mark. The first figure is 42% in RPBE, 52% in BEEF-vdW and 23% in r²SCAN+rVV10. For the face's state against the deepest, beside the enthalpy of segregation, in 15 cases (C, S, Si and H), rev-vdW-DF2 was off by a mean 0.29 eV (23% of their mean size), and by 56% in the changes between them, which missed our mark. The first figure is 25% in RPBE, 25% in BEEF-vdW and 30% in r²SCAN+rVV10. Those on a lattice site were off by 0.70 eV (50%) and 0.75 eV (79%), against measurements that we had marked beforehand as weak. For the barriers against measured ones, most of which are of diffusion in the bulk and were set beside the inner hop's, in 15 cases (C, H, N and O), rev-vdW-DF2 was off by a mean 0.24 eV (18% of their mean size), and by 34% in the changes between them, which missed our mark. The first figure is 17% in RPBE, 19% in BEEF-vdW and 19% in r²SCAN+rVV10."], "members": [{"member": "F", "note": "The state on the face has an imaginary mode, of 115i cm⁻¹, so a lower structure may lie near. The top before the deep state may be too high, as another route couldn't be settled in DFT. Its highest saddle lay under one of the two states.", "rev-vdW-DF2": 3.12, "RPBE": 3.09, "BEEF-vdW": 2.91, "r²SCAN+rVV10": 3.36}, {"member": "Si", "note": "The deep state isn't the lowest that was found. A structure with one of the film's atoms moved by over 1.5 Å lies 2.17 eV lower, in rev-vdW-DF2 on the structures' mesh, and such structures weren't sought for themselves. The top before the deep state has a whole plane of the film shifted sideways by 0.3 Å, so its energy may depend on the slab's size.", "rev-vdW-DF2": 2.52, "RPBE": 2.15, "BEEF-vdW": 2.09, "r²SCAN+rVV10": 2.92}, {"member": "P", "rev-vdW-DF2": 3.22, "RPBE": 2.92, "BEEF-vdW": 2.84, "r²SCAN+rVV10": 3.7}, {"member": "S", "rev-vdW-DF2": 4.24, "RPBE": 4.0, "BEEF-vdW": 3.9, "r²SCAN+rVV10": 4.8}, {"member": "Cl", "note": "The deep state isn't the lowest that was found. A structure with one of the film's atoms moved by over 1.5 Å lies 1.82 eV lower, in rev-vdW-DF2 on the structures' mesh, and such structures weren't sought for themselves. The top before the deep state may be too high, as another route couldn't be settled in DFT. Its proposed saddle didn't converge.", "rev-vdW-DF2": 5.72, "RPBE": 5.51, "BEEF-vdW": 5.4, "r²SCAN+rVV10": 6.4}], "agreement": {"margin": 0.05, "all methods": {"on_each_member's_sign": {"agree": 5, "disagree": 0}, "on_each_pair's_order": {"agree": 9, "disagree": 1}}, "RPBE against rev-vdW-DF2": {"on_each_member's_sign": {"agree": 5, "disagree": 0}, "on_each_pair's_order": {"agree": 9, "disagree": 1}, "mean_difference": -0.23, "mean_absolute_difference_as_percent_of_the_mean_size": 6.1, "mean_absolute_difference_in_changes_between_members_as_percent_of_their_mean_size": 10.2}, "BEEF-vdW against rev-vdW-DF2": {"on_each_member's_sign": {"agree": 5, "disagree": 0}, "on_each_pair's_order": {"agree": 9, "disagree": 1}, "mean_difference": -0.336, "mean_absolute_difference_as_percent_of_the_mean_size": 8.9, "mean_absolute_difference_in_changes_between_members_as_percent_of_their_mean_size": 6.6}, "r²SCAN+rVV10 against rev-vdW-DF2": {"on_each_member's_sign": {"agree": 5, "disagree": 0}, "on_each_pair's_order": {"agree": 10, "disagree": 0}, "mean_difference": 0.472, "mean_absolute_difference_as_percent_of_the_mean_size": 12.5, "mean_absolute_difference_in_changes_between_members_as_percent_of_their_mean_size": 13.8}}}]}